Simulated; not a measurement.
{"formula": "Sr2Hf3O8", "space_group": "C2/m", "property": "point defect", "of": {"defect": "Al on Hf's site", "site": ["Hf", "4h", 0, 0.2629, 0.5]}, "method": {"name": "r²SCAN supercell at one k-point, searched from several starting structures in PBEsol, relaxed in VASP, given its energies by single points in our DFT code, corrected for its size, and set against HSE06's band edges", "program": "VASP 6.6.1 for the supercells' structures, with our DFT code for their energies, our DFT code for the band edges and the permittivity, and pydefect 0.10.1 for the correction", "known_error": "Twenty-four acceptors' levels were 0.26 eV from measured ones on average, and mostly too deep, and localised holes were up to 0.8 eV too deep; formation energies were 0.5 eV off for Schottky and Frenkel pairs, nearly all in halides, and a like calculation of neutral oxygen vacancies was 0.8 eV off. All those tests but the oxygen vacancies' had VASP's energies for the supercells, and not our DFT code's. The cells weren't relaxed again in our DFT code, which would usually change the energies only slightly. A capture's relaxation and emission peak are more sensitive to that."}, "notes": ["Each charge's spin was chosen at a k-point that splits degenerate levels, and in PBEsol unless another came close there, so a higher one may be the true one. Only the nearest neighbours are listed, so longer bonds may be left out. HSE06 often makes so wide a gap too narrow, by a few tenths of an eV or, in the widest, by over 2 eV, so levels may lie further from one edge or both than is given, and one just inside the true gap may be missed. The edges' error also passes into the formation energies of charged states, and of those with a shallow or localised carrier.", "The remaining notes are on the crystal's structure and ground state.", "The gap in r²SCAN is typically 20 to 30% too narrow, by our tests."], "caution": "Some of these results are doubtful; see the notes after them.", "structure": {"cell": {"a": 11.859, "b": 6.515, "c": 5.451, "beta": 110.71}, "sites": [["Sr", "4i", 0.2798, 0, 0.8409], ["Hf", "2a", 0, 0, 0], ["Hf", "4h", 0, 0.2629, 0.5], ["O", "4i", 0.0961, 0, 0.4071], ["O", "4i", 0.3969, 0, 0.5445], ["O", "8j", 0.1027, 0.2169, 0.8912]], "relaxed_in": "r²SCAN", "starting_structure": "a calculated one from the Alexandria database"}, "values": {"host_band_gap_eV": 5.95, "stable_charges": null, "transition_levels": [{"charges": "+2/0", "above_valence_band_eV": null, "below_conduction_band_eV": null}, {"charges": "0/-1", "above_valence_band_eV": null, "below_conduction_band_eV": null}], "formation_energy_with_fermi_level_at_valence_band_top_eV": {"+2": null, "+1": null, "0": 1.93, "-1": 3.25}, "formation_energy_with_fermi_level_in_mid_gap_eV": 0.28, "growth_for_these_energies": {"favours_the_defect": "most", "chemical_potentials_from_elements_at_0_K_eV": {"Al": -6.64, "Hf": -9.21}, "in_equilibrium_with": ["the phases into which the crystal would decompose, in its place", "O₂ gas at 1000 K and 1 bar", "solid HfO₂ from the Materials Project", "solid SrHfO₃ from the Materials Project", "solid SrAl₁₂O₁₉ from the Materials Project"]}, "unpaired_electrons": {"+2": null, "0": 1, "-1": 0}, "capture_of_a_carrier": {"charge_before": 0, "captures": "electron", "zero_phonon_line_eV": 4.63, "relaxation_energy_eV": 1.64, "mean_phonon_energy_meV": 47, "huang_rhys_factor": 34.7, "classical_barrier_to_nonradiative_capture_eV": 1.36, "emission_peak_if_radiative_eV": 2.98, "emission_width_at_300_K_eV": 0.77}}, "ground_state": {"method": "r²SCAN", "program": "our DFT code", "energy_above_hull_meV_per_atom": 69, "magnetic_order": "none"}, "notes_on_the_results": {"notes": ["Charges from +3 to −1 were calculated, in a supercell of 65 atoms whose images lie 9.9 Å apart. There, at one mean-value k-point, away from Γ, VASP relaxed 18 defect structures with PBEsol, and then, with r²SCAN, the best at each charge that the defect held. A relaxation stops, often at its first step in the second functional, once it is predicted to gain under 4 meV more in the first or 8 meV in the second, and that gain is counted. One that runs out of steps may have up to 50 meV left. The size correction (after Kumagai and Oba) uses a static permittivity of 9.4 to 17.6 by axis. Of two sites it is on the one that is lowest at a charge of −1, by 0.16 eV in PBEsol. Its other charges were started only there, and on another site its levels may differ.", "Aligned by the mean electrostatic potential, HSE06's valence-band top lies 0.73 eV below r²SCAN's, and its conduction-band bottom 0.37 eV above r²SCAN's, whose gap is 4.86 eV with the supercell's settings. These values leave out spin–orbit coupling, which hardly changes the ground state's gap. Unless it is said below, a deep level stays put while those edges move, so its depth changes by that edge's shift.", "The formation energies and levels are from single points in our DFT code with r²SCAN, at the same k-point, on the structures that VASP relaxed: the perfect cell's and the defect's at charges of +3, +2, +1, 0 and −1, and also as the trapped hole distorts it. The elements' energies are our DFT code's too, as the chemical potentials are. The structures, the spins, the orbitals that decide which states count and the relaxation that follows a capture are VASP's. So are r²SCAN's own gap and band edges above, and the energy by which the perfect crystal traps a carrier, which therefore compares only roughly with the energies here.", "The level (+2/0) isn't settled, since if the localised hole comes out too deep, it comes out too near the valence band. At the level (0/−1) the hole is localised on a pair of O that were 2.89 Å apart. Its energy is taken from the orbital that it empties, in the distorted cell with that orbital filled, since r²SCAN would spread it out, and moves with the valence-band top from r²SCAN to HSE06.", "At a charge of −1, it has 4 O at 1.80 Å, where Hf had 6 O at 2.04 to 2.21 Å (of which 2 O are now 3.01 to 3.11 Å away), and lies 0.4 Å off the site. At a charge of +2, with one unpaired electron and 80% of the atoms' spin on three O, it has 5 O at 1.80 to 1.88 Å, where Hf had 6 O at 2.04 to 2.21 Å (of which 1 O is now 2.81 Å away), and lies 0.6 Å off the site, and one O atom has moved 1.6 Å off its site, and two O have formed a bond of 1.41 Å. At a charge of +3, with two unpaired electrons and 65% of the atoms' spin on three O, it has 6 O at 1.83 to 1.95 Å, where Hf had 6 O at 2.04 to 2.21 Å, and lies 0.5 Å off the site, and two O have formed a bond of 1.49 Å. At a charge of 0 the defect has the localised hole. It is shared by two O, which close from 2.89 to 2.47 Å and hold 57% and 28% of its orbital. Farther out, one O at 3.10 Å moves most, by 0.66 Å.", "These energies put the crystal 69 meV per atom above its competing phases of other formulas, so it is taken as level with them, which narrows the chemical potentials' range or fixes them.", "At a charge of 0 the defect can capture an electron from the conduction-band bottom, which frees 4.63 eV. The atoms then move, by 5.9 amu^½ Å in mass-weighted distance, and give 1.64 eV to phonons, so the emission peaks at 2.98 eV. Of that relaxation, 0.45 eV is the correction for the cell's size, mostly for the ions' polarisation beyond it. The motion and its forces are only those within the cell. By the forces that set off that motion, the phonons' mean energy is 47 meV, and so the Huang–Rhys factor is 35. That makes the band 0.66 eV wide at half its height in the cold, and 0.77 eV at 300 K. The two states' parabolas cross 1.4 eV up, which is the classical barrier to capture without light. Any error in HSE06's gap passes into these energies. Stiff modes rule the phonons' mean energy, so the Huang–Rhys factor is a lower bound. The electron is taken from its band's edge, though by this method it first traps itself in this crystal, by 0.34 eV, which would lower the zero-phonon line by as much. In our tests in GaN, this method's emission peaks were 0.15 to 0.9 eV too low.", "At a charge of +3 the last hole lies on the host, is repelled by the defect, and is bound by less than the valence-band top moves from r²SCAN to HSE06, so that charge isn't counted. By this method a hole also traps itself in the perfect crystal, by 0.79 eV, so no more than the rest of its depth binds it to the defect. Whether a charge more positive than +2 is stable isn't known, since that turns on an energy that this method can't give.", "O₂ is taken as no richer than at 1000 K and 1 bar, and all else is at 0 K. With the Fermi level less than 2.70 eV below the conduction-band bottom its energy is below zero, so it would form until it had pushed the Fermi level back. No growth is in equilibrium with so unstable a crystal. Its own atoms' chemical potentials are on average 0.07 eV higher than those that are used, and one element's may be many times that, which would shift the formation energies, but not the levels.", "With two or more holes, this defect may have a lower structure than the search found, since two O atoms can then bond, and not every pair was tried. So the values that this is likeliest to change aren't given, and the others are for the structures that were found."]}, "run_times": {"this_property": ["Our DFT code, r²SCAN single point, 8 runs: from 8 s (13 atoms, 48 k-points) to 2.6 min (65 atoms, 1 k-point, spin-polarised, charged cell) on 4 vCPUs (Intel Xeon), summing to 13 min.", "Our DFT code, HSE06 single point with band energies (13 atoms, 30 k-points, bands at 5 k-points): 40 s on 16 vCPUs (AMD EPYC).", "Our DFT code, r²SCAN single point with band energies (13 atoms, 135 k-points, bands at 4 k-points): 20 s on 4 vCPUs (Intel Xeon 6975P-C).", "Our DFT code, r²SCAN DFPT Γ-point phonons, permittivity and Born charges with their ground state (13 atoms, 48 k-points, further k-points of its own for the field's response): 5 s on one H100 GPU.", "pydefect, finite-size charge corrections, 28 runs: 1 to 4 s each on 4 vCPUs, summing to 67 s.", "Our DFT code, r²SCAN single point with band energies (13 atoms, 135 k-points, bands at 15 k-points): 49 s on 4 vCPUs (Intel Xeon).", "Its runs, timed or not, include those on the perfect crystal, and any on an element, but not those behind its hull of competing phases."]}}